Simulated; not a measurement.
{"formula": "Zr6CoBi2", "space_group": "P-62m", "property": "relaxed structure and formation energy", "method": {"name": "r²SCAN", "program": "dft", "known_error": "On compounds other than oxides and halides in our tests, it missed measured formation enthalpies by 0.06 eV per atom and volumes by 1.6% on average. Its competing phases and elements may have used any of our builds. Put on one zero, their energies agreed within 0.13 meV per atom in nine of ten, but about one magnetic run in fifty ended in another state."}, "notes": ["A learned potential took the relaxation's first steps, and DFT finished it. No distortion of lower symmetry was looked for, except any that an order of spins or orbitals brings, so the crystal may be unstable against one.", "The values with spin–orbit coupling rest on a further run, with no atom moved. All the others leave it out. In our tests on four compounds of Pb, formation energies lay 0.12 eV per atom below measured enthalpies on average without the coupling, and 0.03 below with it.", "The hull is built from a list of measured and predicted phases of these elements, in the same method. Most of those were relaxed by a learned potential and then loosely by DFT, which in a few left the potential's cell as it was.", "In our tests the cohesive energies of 22 transition metals missed by 0.4 eV per atom on average, and a compound carries its elements' errors in proportion.", "Without spin–orbit coupling, which lowers free atoms of Tl, Pb, Bi and Po, the cohesive energy is too high.", "The states at the Fermi level are averaged over about 0.1 eV.", "A label such as Zr1 counts that element's sites, in the structure's order.", "The formation energy is relative to ω-Zr (lower in r²SCAN than its usual form), ferromagnetic fcc Co (lower in r²SCAN than its usual form) and rhombohedral Bi.", "Our list of phases has no other structure of this formula, so none was compared.", "The relaxed crystal is itself among the listed phases, one from the Materials Project.", "r²SCAN puts the magnetic metals Cr, Fe and Co too low in energy beside many of their compounds, so one that has been made can seem unstable, most of all where that element is among its competing phases. In our tests, the formation energies of CoSb, Co₂P, Zr₂Co, HfCo₂, FeGe, FeSi and Cr₃Si lay about 0.1 to 0.2 eV per atom above measured ones, but those of Pt's alloys with Cr or Fe (CrPt₃, FePt, FePt₃ and Fe₃Pt) lay about as far below."], "values": {"formation_energy_eV_per_atom": -0.396, "energy_above_hull_meV_per_atom": 0, "cohesive_energy_eV_per_atom": 5.22, "band_gap_eV": 0.0, "states_at_fermi_level_per_eV_per_atom": 0.66, "unenhanced_sommerfeld_coefficient_mJ_per_K2_per_mol_of_atoms": 1.54, "density_g_per_cm3": 8.57, "volume_Å3_per_atom": 22.05, "magnetic_order": "none", "formation_energy_with_spin_orbit_eV_per_atom": -0.375, "band_gap_with_spin_orbit_eV": 0.0, "states_at_fermi_level_with_spin_orbit_per_eV_per_atom": 0.66, "dimensions_of_bonding": 3, "is_polar": false, "nearest_neighbours_Å": {"Zr–Co": 2.61, "Zr–Bi": 3.04}, "neighbours": {"Zr1": "4 Bi at 3.04 Å, 1 Co at 3.12 Å and 8 Zr (4 at 3.28, 2 at 3.46 and 2 at 3.66 Å)", "Zr2": "2 Co at 2.61 Å (89° apart), 2 Bi at 3.10 Å and 10 Zr at 3.21 to 3.66 Å", "Co": "9 Zr (6 at 2.61 and 3 at 3.12 Å)", "Bi": "9 Zr (6 at 3.04 and 3 at 3.10 Å)"}, "shortest_distances_of_other_pairs_Å": {"Co–Co": 3.66, "Bi–Bi": 3.66}, "lowest_mixture_of_other_formulas": [{"formula": "Zr3Bi", "space_group": "I-4", "share_of_atoms": 0.444, "formation_energy_eV_per_atom": -0.324, "structure_is_from": "the Materials Project"}, {"formula": "Zr2Bi", "space_group": "I4/mmm", "share_of_atoms": 0.333, "formation_energy_eV_per_atom": -0.416, "structure_is_by_analogy": true}, {"formula": "ZrCo", "space_group": "Pm-3m", "share_of_atoms": 0.222, "formation_energy_eV_per_atom": -0.318, "structure_is_from": "the Materials Project"}], "energy_above_that_mixture_meV_per_atom": -42}, "structure": {"cell": {"a": 7.912, "c": 3.661}, "sites": [["Zr", "3f", 0.3941, 0, 0], ["Zr", "3g", 0.7654, 0, 0.5], ["Co", "1a", 0, 0, 0], ["Bi", "2d", "1/3", "2/3", 0.5]], "relaxed_in": "r²SCAN", "before_relaxation": {"source": "a calculated one from the Materials Project", "space_group": "P-62m", "cell": {"a": 7.91, "c": 3.665}, "sites": [["Zr", "3f", 0.3948, 0, 0], ["Zr", "3g", 0.7652, 0, 0.5], ["Co", "1a", 0, 0, 0], ["Bi", "2d", "1/3", "2/3", 0.5]]}}, "notes_on_the_results": {"notes": ["No lower state came from starting with parallel or opposed spins."]}, "run_times": {"relaxation_and_ground_state": ["r²SCAN single point, 7 runs (9 atoms): from 16 s (250 k-points, light settings) to 35 s (686 k-points) on 4 vCPUs (AMD EPYC), summing to 2.8 min.", "r²SCAN single point, 3 runs (18 atoms, spin-polarised, light settings): from 20 s (5×5×5 k-mesh) to 66 s (180 k-points) on 16 vCPUs (AMD EPYC), summing to 2.2 min.", "r²SCAN relaxation (9 atoms, 250 k-points, 6 steps): 34 s on 4 vCPUs (AMD EPYC).", "r²SCAN single point with band energies (9 atoms, 275 k-points, bands at 132 k-points): 14 s on 16 vCPUs (AMD EPYC).", "r²SCAN single point with density of states (9 atoms, 128 k-points, 1,024-point k-mesh for the density of states): 32 s on 4 vCPUs (AMD EPYC).", "r²SCAN+SOC single point with density of states (9 atoms, 128 k-points, 1,024-point k-mesh for the density of states): 26 s on 16 vCPUs (AMD EPYC).", "Together these used 62 vCPU-minutes."]}}